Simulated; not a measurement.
{"step": "O–H → H on another O, sought towards the channel's middle, in a cell of charge +1", "site": "one of the stack's own O atoms", "place": "6.5 Å into the amorphous In₂O₃ from interface 1, amorphous In₂O₃ under amorphous HfO₂", "stack": "amorphous HfO₂ on amorphous In₂O₃", "series": ["a proton's hop in amorphous In₂O₃, towards the channel's middle, in a stack of amorphous HfO₂ on amorphous In₂O₃, by its depth at interface 1, amorphous In₂O₃ under amorphous HfO₂"], "model": "The clean cell has 250 atoms and is 11.0 × 11.0 Å in the plane. It repeats 14 Å of amorphous In₂O₃ and 12 Å of amorphous HfO₂, with no vacuum. The periodic stack has 14 Å of amorphous In₂O₃ and 12 Å of amorphous HfO₂, with two abrupt interfaces and no hydrogen. Both glasses were melted and quenched together, with walls to keep their cations from mixing, on the learned potential NEP89, and then annealed on the learned potential PET-MAD, while a restraint kept the layers from polarising along the normal. This one was chosen from 8 that r²SCAN relaxed, by their energies, gaps, built-in fields and odd coordinations. r²SCAN aged it by keeping whichever of 420 local disturbances lowered it without ordering the glass further, and relaxed its atoms and its period at a fixed area. It is one model of many possible local structures.", "method": "Plane-wave PAW DFT in our DFT code, with waves that fade out about a cutoff of 510 eV and end at 561, the one k-point (¼, ¼, ¼) and 0.01 eV of Gaussian smearing. A model of springs sketched routes for this step, with its possible partners and the sides from which they meet. A learned potential followed those, and proposed 3 routes. The meta-GGA r²SCAN took a single point at each one's top, and relaxed the ends of the lowest 2, with all atoms free in a fixed lattice. It ran a climbing-image nudged elastic band of five inner images on 1 of them. The screened hybrid HSE06 then relaxed that route's ends and band again. The values in the double range-separated hybrid HISS are single points on HSE06's structures. A charge's periodic images are removed by this study's own solution of Komsa and Pasquarello's model for layered dielectrics. A band edge is the bulk's in the same functional, lined up by the potential in its layer. Every functional's start, top and end were solved with a search for lower electronic states. This is one step at one site of one model, and another mechanism can be lower. The energies have no vibrations, tunnelling or temperature.", "known_errors": "Against 10 measured activation energies of H₂'s reaction with dangling bonds and of the H's loss, with zero-point terms, HSE06 was 0.35 eV off on average (16% of their size). That missed our marks, but beat predicting no change between like cases. The others' mean misses were: HISS 0.36 eV (17%), r²SCAN 0.39 eV (18%). At the Si and Ge of a channel, its barriers counted from H₂ in the gas were on average 0.33 eV too low (21%), and its energies to free an H atom 0.48 eV too high (18%). Some of the measured barriers count from H₂ dissolved in the oxide, which could move that first error by 0.1 eV (6%) either way. Those are all in Si, SiGe, SiC or SiO₂, and no other material's, passivant's or step's energy was checked. In 162 cases drawn at random, a wider search from another seed found a top over 0.1 eV lower in r²SCAN for 11, by up to 1.05 eV (65% of its barrier). In 124 cases, VASP's r²SCAN barrier on the same structures differed by 0.01 eV on average (0.9%).", "notes": ["In r²SCAN an atom over 5 Å away moves by over 0.4 Å between the ends, so the energies may include a change in the stack itself.", "In r²SCAN another route's start, with the reactants placed otherwise, lies 0.48 eV under this one's, so the barrier from there is that much higher.", "In r²SCAN another route's end, with the products placed otherwise, lies 0.06 eV under this one's, so the barrier from there is that much higher.", "The two paths differ in whether In13–O174 and In13–O90 change, so some of the functionals' spread may come from that."], "conventions": "The reaction energy is the end's less the start's. Each is this route's own local minimum, with the reactants or the products side by side, and their lowest form can lie well under it. Atoms keep their numbers in the clean stack, but for added ones and the site's own H, which follow those, and z runs across the layers. Each near atom is given in one periodic image, so a bond may cross the cell's edge. An IAO charge is an atom's charge in our DFT code's intrinsic atomic orbitals. This thin cell's gap is wider than the bulk's, so it can hold a carrier on atoms that it would leave in a thick layer.", "bonds_in_HSE06": {"broken": ["In41–O69", "O86–H251"], "formed": ["In4–O86", "In34–O86", "In41–O74", "O69–H251"]}, "barrier_eV": {"HSE06": 0.54, "HISS": 0.6, "r²SCAN": 0.5}, "reverse_barrier_eV": {"HSE06": 0.36, "HISS": 0.47, "r²SCAN": 0.31}, "reaction_energy_eV": {"HSE06": 0.18, "HISS": 0.13, "r²SCAN": 0.19}, "agreement_of_the_functionals": {"spread_of_the_barrier": "0.10 eV, or 19% of HSE06's barrier", "all_give_the_reaction_energy_one_sign": true}, "paths": {"HSE06": {"distance_along_it_angstrom": [0.0, 0.49, 1.0, 1.45, 1.87, 2.22, 2.62], "uncorrected_energy_eV": [0.0, 0.03, 0.16, 0.55, 0.33, 0.23, 0.18], "lengths_angstrom": {"In4–O86": [2.91, 2.81, 2.59, 2.45, 2.42, 2.37, 2.34], "In34–O86": [2.92, 2.71, 2.52, 2.47, 2.44, 2.39, 2.35], "In41–O69": [2.37, 2.5, 2.55, 2.52, 2.68, 2.92, 3.1], "In41–O74": [2.78, 2.57, 2.47, 2.44, 2.35, 2.28, 2.25], "O69–H251": [2.14, 1.95, 1.67, 1.18, 0.99, 0.97, 0.96], "O86–H251": [0.96, 0.97, 1.0, 1.29, 1.75, 1.99, 2.24]}}, "r²SCAN": {"distance_along_it_angstrom": [0.0, 0.49, 0.91, 1.38, 1.9, 2.34, 2.84], "uncorrected_energy_eV": [0.0, 0.04, 0.14, 0.51, 0.29, 0.21, 0.19], "lengths_angstrom": {"In4–O86": [2.92, 2.82, 2.64, 2.49, 2.43, 2.37, 2.34], "In13–O90": [2.76, 2.71, 2.71, 2.71, 2.69, 2.59, 2.28], "In13–O174": [2.26, 2.28, 2.28, 2.28, 2.29, 2.35, 2.72], "In34–O86": [2.89, 2.68, 2.52, 2.47, 2.41, 2.37, 2.33], "In41–O69": [2.39, 2.5, 2.56, 2.53, 2.8, 3.04, 3.12], "In41–O74": [2.72, 2.55, 2.47, 2.44, 2.32, 2.27, 2.25], "O69–H251": [2.11, 1.91, 1.68, 1.18, 0.99, 0.97, 0.97], "O86–H251": [0.97, 0.98, 1.0, 1.3, 1.82, 2.12, 2.26]}}}, "hydrogen's_vibrations_in_r²SCAN": {"moving_atoms_with_all_others_held": ["H251"], "harmonic_modes_per_cm": {"start": [766, 825, 3520], "top": ["990i", 1299, 1517], "end": [624, 869, 3572]}, "zero_point_energy_to_add_eV": {"barrier": {"H": -0.142, "D": -0.101}, "reverse_barrier": {"H": -0.139, "D": -0.099}, "reaction_energy": {"H": -0.003, "D": -0.002}}}, "rates": {"about": "Estimates as (kT/h) exp(−barrier/kT), with any zero-point term above, and with no entropy or tunnelling. They are for atoms that already lie as at that end, so the supply of a reactant isn't in them. A barrier under 0.15 eV has none, nor has a path with no top between its ends, or an end that is held or that lies over a dip. The isotope ratio is from the harmonic partition functions of the modes above. An error of 0.1 eV is a factor of 18 at 125 °C, and of 6 at 400 °C.", "forward at 125 °C": {"log10_per_second": {"HSE06": 7.9, "HISS": 7.1, "r²SCAN": 8.4}, "spread_in_decades": 1.3, "rate_over_that_with_D_for_every_moving_H": 3.8}, "forward at 400 °C": {"log10_per_second": {"HSE06": 10.2, "HISS": 9.7, "r²SCAN": 10.5}, "spread_in_decades": 0.8, "rate_over_that_with_D_for_every_moving_H": 2.4}, "reverse at 125 °C": {"log10_per_second": {"HSE06": 10.1, "HISS": 8.7, "r²SCAN": 10.8}, "spread_in_decades": 2.1, "rate_over_that_with_D_for_every_moving_H": 3.8}, "reverse at 400 °C": {"log10_per_second": {"HSE06": 11.5, "HISS": 10.7, "r²SCAN": 11.9}, "spread_in_decades": 1.2, "rate_over_that_with_D_for_every_moving_H": 2.4}}, "electrons_in_HSE06": {"gap of amorphous In₂O₃, eV": 2.04, "start": {"iao_charges": {"H251": 0.34, "O69": -0.82, "O86": -0.75}}, "top": {"iao_charges": {"H251": 0.34, "O69": -0.79, "O86": -0.82}}, "end": {"iao_charges": {"H251": 0.37, "O69": -0.71, "O86": -0.84}}}, "ends_in_HSE06": {"start": [{"atom": "H251", "bonds_angstrom": {"O86": 0.964}}, {"atom": "O69", "bonds_angstrom": {"In22": 2.083, "In49": 2.173, "In4": 2.298, "In41": 2.374}, "bond_angles_degrees": [90.9, 97.5, 101.3, 112.5, 115.5, 135.4]}, {"atom": "O86", "bonds_angstrom": {"H251": 0.964, "In52": 2.19, "In30": 2.228}, "bond_angles_degrees": [102.1, 114.0, 119.4]}], "end": [{"atom": "H251", "bonds_angstrom": {"O69": 0.964}}, {"atom": "O69", "bonds_angstrom": {"H251": 0.964, "In22": 2.097, "In49": 2.235, "In4": 2.322}, "bond_angles_degrees": [84.1, 95.9, 106.2, 116.2, 118.2, 129.9]}, {"atom": "O86", "bonds_angstrom": {"In30": 2.183, "In52": 2.2, "In4": 2.338, "In34": 2.351}, "bond_angles_degrees": [90.1, 94.5, 96.9, 97.0, 107.4, 156.6]}]}, "near_atoms_in_HSE06_angstrom": {"start": {"H251": [0.5, -0.32, 0.66], "O69": [-0.97, 0.37, -0.74], "O86": [1.41, -0.36, 0.98], "In4": [-0.62, 1.72, 1.08], "In41": [0.0, -1.63, -1.57], "In52": [2.48, 0.86, -0.48], "O85": [-1.5, -0.02, 1.9], "O194": [-1.36, -2.22, -0.01], "O66": [1.01, 2.4, -0.04], "O99": [1.9, -0.54, -2.01], "In49": [-2.7, -0.53, 0.22], "In34": [-0.58, -2.13, 2.18], "In22": [-1.46, 1.35, -2.51], "In30": [1.84, 0.18, 3.1], "O75": [-0.58, -0.9, -3.44], "O70": [0.71, 1.99, 2.83], "O114": [0.59, 1.9, -3.15], "O79": [-2.22, 3.12, 0.96], "O122": [-1.36, 3.34, -1.66], "O217": [0.56, -1.22, 3.85], "O240": [-3.8, -0.66, -1.49], "O128": [3.9, -0.09, 2.43], "O74": [-1.65, -3.57, -2.71]}, "top, those over 0.1 Å from the start": {"H251": [0.0, 0.0, 0.0], "O86": [0.91, -0.19, 0.89], "In4": [-0.57, 1.73, 1.22], "In41": [-0.08, -1.85, -1.67], "In52": [2.37, 0.8, -0.44], "O85": [-1.67, 0.08, 1.92], "In34": [-0.47, -1.86, 2.09], "O70": [0.74, 2.06, 2.9], "O74": [-1.54, -3.53, -2.65]}, "end, those over 0.1 Å from the start": {"H251": [-0.41, 0.05, -0.59], "O69": [-1.21, 0.57, -0.7], "O86": [1.01, -0.13, 1.14], "In4": [-0.51, 1.63, 1.24], "In41": [-0.06, -2.08, -1.81], "In52": [2.35, 0.75, -0.36], "O85": [-1.69, 0.04, 1.9], "O194": [-1.37, -2.12, -0.13], "O99": [1.76, -0.65, -1.96], "In49": [-2.86, -0.6, 0.25], "In34": [-0.38, -1.77, 2.09], "In22": [-1.53, 1.36, -2.62], "In30": [1.88, 0.27, 3.1], "O70": [0.74, 2.11, 2.94], "O217": [0.61, -1.12, 3.91], "O240": [-3.89, -0.62, -1.49], "O74": [-1.51, -3.57, -2.67]}}, "run_times": ["r²SCAN relaxation in our DFT code (250 atoms): 114 s on 16 vCPUs (AMD EPYC).", "r²SCAN single point with a search for lower states in our DFT code, 4 runs (250 to 251 atoms): 163 to 317 s each on 32 vCPUs (AMD EPYC, Intel Xeon).", "sketches of the reaction's routes from a model of springs: 5 s on 2 vCPUs (AMD EPYC).", "searches for saddles and their ends with a learned potential, and not DFT (251 atoms): 19 s on one shared H100.", "r²SCAN single point in our DFT code, 3 runs (251 atoms): 94 to 114 s each on 16 vCPUs (AMD EPYC).", "r²SCAN relaxation of a reaction's end in our DFT code, 4 runs (251 atoms): 208 to 267 s each on 16 vCPUs (AMD EPYC, Intel Xeon).", "r²SCAN elastic band in our DFT code (251 atoms): 619 s on 32 vCPUs (AMD EPYC).", "HSE06 relaxation in our DFT code (250 atoms): 29 s on one H200.", "HSE06 single point with a search for lower states in our DFT code, 4 runs (250 to 251 atoms): 55 to 66 s each on one H200.", "HSE06 relaxation of a reaction's end in our DFT code, 2 runs (251 atoms): 23 to 24 s each on one H200.", "HSE06 elastic band in our DFT code (251 atoms): 108 s on one H200.", "HISS single point with a search for lower states in our DFT code, 4 runs (250 to 251 atoms): 81 to 100 s each on one H200.", "r²SCAN displacements of hydrogen in our DFT code, 3 runs (251 atoms): 332 to 823 s each on 16 vCPUs (AMD EPYC, Intel Xeon)."]}